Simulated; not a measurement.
{"formula": "In2SnO5", "space_group": "Cmcm", "property": "point defect", "of": {"defect": "interstitial In"}, "method": {"name": "HSE06 supercell at one k-point, with the atoms held where r²SCAN left them after a search in PBEsol, and corrected for its size", "program": "VASP 6.6.1, with our DFT code for the band gap and the permittivities, and pydefect 0.10.1 for the correction"}, "notes": ["Charges from +3 to +1 were calculated, in a supercell of 80 atoms whose images lie 10.5 Å apart. There, at one mean-value k-point, away from Γ, VASP relaxed seven defect structures with PBEsol, and then, with r²SCAN, the best at each charge that the defect held. A relaxation stops, often at its first step in the second functional, once it is predicted to gain under 4 meV more in the first or 8 meV in the second, and that gain is counted. One that runs out of steps may have up to 50 meV left. The size correction (after Kumagai and Oba) uses a static permittivity of 8.4 to 12.8 by axis.", "VASP then ran HSE06 on three of the defect's structures and on the perfect cell, with the atoms held. Those are the states that were stable in r²SCAN or might become so, and the hybrid hasn't tested any other charge. The valence-band top is the perfect cell's highest level, moved by r²SCAN's step from its k-point to the true top, and the gap of 2.9 eV is HSE06's by our DFT code. These values leave out spin–orbit coupling, which hardly changes the ground state's gap.", "Each charge's spin was chosen at a k-point that splits degenerate levels, and in PBEsol unless another came close there, so a higher one may be the true one. Only its likeliest places were calculated, so a lower one may have been missed. Only the nearest neighbours are listed, so longer bonds may be left out.", "The remaining notes are on the crystal's structure and ground state.", "The gap of an oxide of Zn, Cd, In or tetravalent Sn in r²SCAN is often half the real one."], "caution": "Some of these results are doubtful; see the notes after them.", "structure": {"cell": {"a": 4.019, "b": 10.726, "c": 10.5}, "sites": [["Sn", "4c", 0, 0.182, 0.25], ["In", "8f", 0, 0.1379, 0.5668], ["O", "4c", 0, 0.7451, 0.25], ["O", "8f", 0, 0.0503, 0.1158], ["O", "8f", 0, 0.2995, 0.0866]], "relaxed_in": "r²SCAN", "starting_structure": "a guess, made by putting other elements into a known structure and scaling its cell"}, "values": {"host_band_gap_eV": 2.92, "stable_charges": null, "transition_levels": [{"charges": "+3/+2", "above_valence_band_eV": null, "below_conduction_band_eV": null}, {"charges": "+2/+1", "above_valence_band_eV": null, "below_conduction_band_eV": null}, {"charges": "+1/0", "above_valence_band_eV": null, "below_conduction_band_eV": null}]}, "ground_state": {"method": "r²SCAN", "program": "our DFT code", "energy_above_hull_meV_per_atom": 58, "magnetic_order": "none"}, "notes_on_the_results": {"notes": ["A carrier is widely spread in the hybrid. In so small a cell its exchange with itself and the size correction then make its level too deep, so that isn't settled.", "As the Fermi level rises through the gap, the defect's charge seems to go from +3 to +2, then +1, then 0. (+3/+2) isn't settled, and came out 2.71 eV above the valence-band top and 0.21 eV below the conduction-band bottom. (+2/+1) isn't settled: at a charge of +1, a further electron may well be held like the one before it, but this method can't show by how much. (+1/0) isn't settled: at a charge of +1, a further electron may well be held like the one before it, but this method can't show by how much. It isn't known whether the defect can turn negative.", "Counting from the valence-band top, the study from r²SCAN's energies, in the same gap, has (+3/+2) at 2.79 eV; (+2/+1) not settled; (+1/0) not settled. Not all of that study's levels are settled.", "At a charge of +3, it has 6 O at 2.22 to 2.25 Å. At a charge of +2, with one unpaired electron, it has 6 O at 2.23 to 2.26 Å.", "At a charge of +2 a carrier has a wide orbital, which in so small a cell gains up to 0.12 eV too much by exchange with itself, so it may be bound that much less.", "These further numbers aren't settled. By HSE06's own states, at +3, +2 and +1, (+2/+1) lies 0.03 eV inside the conduction band. The energy of so spread an electron depends on the cell. At its one k-point, the perfect crystal's lowest empty level lies 0.85 eV above the conduction-band bottom, and the electron gains up to 0.12 eV by exchange with itself.", "HSE06 often makes so wide a gap too narrow, by a few tenths of an eV or, in the widest, by over 2 eV, so levels may lie further from one edge or both than is given, and one just inside the true gap may be missed."], "on_the_method": {"known_error": "This sort of defect wasn't checked systematically, but donors' levels deeper than 0.1 eV were 0.3 eV from measured ones on average, and anion vacancies' 0.5 eV."}}, "run_times": {"this_property": ["Our DFT code, r²SCAN single point (16 atoms, 48 k-points): 8 s on 4 vCPUs (AMD EPYC).", "Our DFT code, HSE06 single point with band energies (16 atoms, 81 k-points, bands at 3 k-points): 2.0 min on 16 vCPUs (AMD EPYC).", "Our DFT code, r²SCAN single point with band energies (16 atoms, 96 k-points, bands at 4 k-points): 9 s on 4 vCPUs (AMD EPYC).", "Our DFT code, r²SCAN DFPT Γ-point phonons, permittivity and Born charges with their ground state (16 atoms, 80 k-points, further k-points of its own for the field's response): 72 s on 16 vCPUs (AMD EPYC).", "pydefect, finite-size charge corrections, 13 runs: 2 to 3 s each on 4 vCPUs (AMD EPYC), summing to 33 s.", "Its runs, timed or not, include those on the perfect crystal, and the semilocal search for the defect's structures."]}}